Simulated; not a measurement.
{"formula": "Sr2AlGe2", "space_group": "C2/m", "property": "electric field gradients and quadrupole couplings", "method": {"name": "r²SCAN", "program": "dft", "known_error": "In our tests on 74 crystals, 83 quadrupole couplings of various elements lay typically 10% from the measured ones, and within 25% four times in five, though small ones can be far off."}, "notes": ["The gradients are for atoms at rest. Vzz is the tensor's principal value of largest size. A coupling is the size of eQVzz/h, for the isotope's tabulated quadrupole moment Q (Stone, IAEA, INDC(NDS)-0833, 2021). A site's number counts its element's sites in the structure's order."], "caution": "Some of these results are doubtful; see the notes after them.", "structure": {"cell": {"a": 11.881, "b": 4.522, "c": 11.072, "beta": 114.08}, "sites": [["Sr", "4i", 0.1053, 0, 0.4112], ["Sr", "4i", 0.2853, 0, 0.8472], ["Al", "4i", 0.4427, 0, 0.1874], ["Ge", "4i", 0.0423, 0, 0.915], ["Ge", "4i", 0.3895, 0, 0.3835]], "relaxed_in": "r²SCAN", "starting_structure": "a calculated one from the Alexandria database"}, "values": {"sites": {"Sr1": {"Vzz_1e21_V_per_m2": 2.95, "asymmetry": 0.9, "isotope": "87Sr", "quadrupole_coupling_size_MHz": 21.7, "highest_NQR_line_MHz": 3.37}, "Sr2": {"Vzz_1e21_V_per_m2": -0.59, "asymmetry": 0.61, "isotope": "87Sr", "quadrupole_coupling_size_MHz": 4.33, "highest_NQR_line_MHz": 0.7}, "Al": {"Vzz_1e21_V_per_m2": 1.04, "asymmetry": 0.19, "Vzz_axis": "along b", "isotope": "27Al", "quadrupole_coupling_size_MHz": 3.69, "highest_NQR_line_MHz": 1.1}, "Ge1": {"Vzz_1e21_V_per_m2": -3.17, "asymmetry": 0.58, "isotope": "73Ge", "quadrupole_coupling_size_MHz": 15.0, "highest_NQR_line_MHz": 2.44}, "Ge2": {"Vzz_1e21_V_per_m2": 13.2, "asymmetry": 0.69, "isotope": "73Ge", "quadrupole_coupling_size_MHz": 62.3, "highest_NQR_line_MHz": 9.98}}}, "ground_state": {"method": "r²SCAN", "program": "dft", "energy_above_hull_meV_per_atom": 72, "magnetic_order": "none"}, "notes_on_the_results": {"notes": ["By Löwdin's projections, Al's p orbital along the axis of Vzz holds 0.66 electrons, and the two across it 0.78 each on average. These counts move charge from anions to cations, so they compare only between sites with like neighbours, and to about 0.03 electron. In our tests an imbalance of under 0.2 electron followed the gradient poorly.", "At Sr1, Sr2, Ge1 and Ge2, a coarser mesh of k-points may change the gradient by up to a quarter, or by 0.04 × 10²¹ V/m² where it is small.", "Where the asymmetry is near 1, Vzz's sign and axis say little."]}, "run_times": {"this_property": ["r²SCAN single point with electric field gradients, 2 runs (10 atoms): 16 s (675 k-points) and 38 s (1,512 k-points) on 16 vCPUs (AMD EPYC).", "r²SCAN single point (10 atoms, 384 k-points): 12 s on 16 vCPUs (AMD EPYC).", "Together these used 18 vCPU-minutes."]}}